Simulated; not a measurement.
{"formula": "Sr2CaP2", "space_group": "Ibam", "property": "point defect", "of": {"defect": "Li on Sr's site"}, "method": {"name": "HSE06 supercell at one k-point, with the atoms held where r²SCAN+rVV10 left them after a search in PBEsol, and corrected for its size", "program": "VASP 6.6.1, with our DFT code for the band gap and the permittivities, and pydefect 0.10.1 for the correction"}, "notes": ["Charges from +1 to −1 were calculated, in a supercell of 50 atoms whose images lie 11.9 Å apart. There, at one mean-value k-point, away from Γ, VASP relaxed eleven defect structures with PBEsol, and then, with r²SCAN+rVV10, the best at each charge that the defect held. A relaxation stops, often at its first step in the second functional, once it is predicted to gain under 4 meV more in the first or 8 meV in the second, and that gain is counted. One that runs out of steps may have up to 50 meV left. The size correction (after Kumagai and Oba) uses a static permittivity of 11 to 43 by axis.", "This Li has no valence electron left to give once the defect's charge is −1, so at +1 the further holes are on the host's atoms. Only the nearest neighbours are listed, so longer bonds may be left out.", "The remaining notes are on the crystal's structure and ground state.", "The gap in r²SCAN+rVV10 is typically 20 to 30% too narrow, by our tests."], "structure": {"cell": {"a": 7.665, "b": 11.888, "c": 6.544}, "sites": [["Sr", "8j", 0.1401, 0.3535, 0], ["Ca", "4a", 0, 0, 0.25], ["P", "8j", 0.2471, 0.1105, 0]], "relaxed_in": "r²SCAN+rVV10", "starting_structure": "a calculated one from the Alexandria database"}, "values": {"host_band_gap_eV": 1.96, "stable_charges": [1, -1], "transition_levels": [{"charges": "+1/-1", "above_valence_band_eV": 0.5, "below_conduction_band_eV": 1.46}]}, "ground_state": {"method": "r²SCAN+rVV10", "program": "our DFT code", "energy_above_hull_meV_per_atom": 49, "magnetic_order": "none"}, "notes_on_the_results": {"notes": ["VASP then ran HSE06 on four of the defect's structures and on the perfect cell, with the atoms held. Those are the states that were stable in r²SCAN or might become so, and the hybrid hasn't tested any other charge. The valence-band top is the perfect cell's highest level, moved by r²SCAN's step from its k-point to the true top, and the gap of 2.0 eV is HSE06's by our DFT code.", "As the Fermi level rises through the gap, the defect's charge goes from +1 to −1. (+1/−1) lies 0.50 eV above the valence-band top and 1.46 eV below the conduction-band bottom. It takes more than one electron at once (negative U), and there the charge 0 lies 0.48 eV higher by a hydrogen-like estimate.", "Counting from the valence-band top, the study from r²SCAN+rVV10's energies, in the same gap, has (+1/−1) at 0.41 eV.", "At a charge of −1, it has 3 P at 2.67 to 3.13 Å and 1 Ca at 3.51 Å, where Sr had 5 P at 3.00 to 3.41 Å and 2 Ca at 3.65 Å (of which 1 Ca is now 3.93 Å away and 2 P are now 3.45 to 4.30 Å away), and lies 0.6 Å off the site. At a charge of +1, it has 4 P at 2.62 to 3.39 Å and 2 Ca at 3.37 to 3.50 Å, where Sr had 5 P at 3.00 to 3.41 Å and 2 Ca at 3.65 Å (of which 1 P is now 3.89 Å away), and lies 0.6 Å off the site, and one P atom has moved 2.3 Å off its site, and two P have formed a bond of 2.32 Å."], "on_the_method": {"known_error": "Only two deep acceptors' levels were checked, which were 0.06 and 0.13 eV deeper than measured."}}, "run_times": {"this_property": ["Our DFT code, r²SCAN single point, 2 runs (10 atoms): 6 s (32 k-points) and 10 s (144 k-points) on 4 vCPUs (AMD EPYC).", "Our DFT code, r²SCAN single point with band energies, 3 runs (10 atoms): from 7 s (32 k-points, bands at 4 k-points) to 14 s (32 k-points, bands at 63 k-points) on 4 vCPUs, summing to 33 s.", "Our DFT code, HSE06 single point with band energies (10 atoms, 32 k-points, bands at 1 k-point): 48 s on 16 vCPUs (Intel Xeon).", "Our DFT code, r²SCAN DFPT Γ-point phonons, permittivity and Born charges with their ground state (10 atoms, 48 k-points, further k-points of its own for the field's response): 56 s on 16 vCPUs (AMD EPYC).", "Our DFT code, r²SCAN DFPT Γ-point phonons with their ground state (10 atoms, 240 k-points): 97 s on 16 vCPUs (Intel Xeon).", "pydefect, finite-size charge corrections, 24 runs: 2 to 4 s each on 4 vCPUs, summing to 66 s.", "Its runs, timed or not, include those on the perfect crystal, and the semilocal search for the defect's structures."]}}